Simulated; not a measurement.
{"formula": "PbZrO3", "space_group": "P4mm", "property": "orbital make-up of the electronic states", "method": {"name": "r²SCAN, with Löwdin's projections of the states", "program": "our DFT code", "known_error": "In our tests on 61 crystals, our DFT code and VASP agreed within 0.05 eV on a centre and 1 point on a share nine times in ten, but another choice of orbitals often changes a share by 10 to 60% of itself, and typically moves a centre by 0.1 eV, or by 0.3 for an early metal's d and 0.7 for a metal's p."}, "notes": ["Our DFT code projects the states on free atoms' orbitals, made orthogonal by Löwdin's method, and our own script averages over energy, so counts and shares are approximate.", "A shell's centre is the mean energy of the middle 80% of its filled states, over all its element's atoms, and its marks are the means around their 10% and 90% points. Its count includes its share of the bonds, so a formally empty shell has one too.", "What a shell has below the lowest energy that is counted, as in the 2s bands of N, O and F, is left out, so its count can be short.", "Energies are from the valence-band top, and states are counted down to −12 eV, or −17 for Pb 6s. A shell may have gaps between its marks, so its centre is a mean and needn't be a level. Weight in a distant band can pull a mark far out, and the centre too.", "The shares of the highest filled and the lowest empty state are means over any states that are degenerate with them. Those within 0.3 eV can differ, since a flatter band nearby can outweigh that state.", "The rest of the states lies in shells that aren't named, such as most elements' outer s, or in no orbital, as between the atoms. Most metals' empty p shells aren't projected on, so their neighbours' counts and shares take in part of that weight.", "These states are calculated without spin–orbit coupling, which would split Pb 6p.", "The remaining notes are on the crystal's structure and ground state.", "The gap in r²SCAN is typically 20 to 30% too narrow, by our tests.", "With spin–orbit coupling a gap in r²SCAN is usually too narrow, so it needn't be nearer the real one than the gap without."], "caution": "The crystal's structure or ground state is in some doubt; see the notes after the results.", "values": {"filled_shells": {"Pb 6s": {"electrons_per_atom": 1.9, "centre_eV": -5.76, "lower_mark_eV": -7.3, "upper_mark_eV": -0.9}, "Pb 6p": {"electrons_per_atom": 0.9, "centre_eV": -2.94, "lower_mark_eV": -4.2, "upper_mark_eV": -1.2}, "Zr 4d": {"electrons_per_atom": 1.8, "centre_eV": -3.21, "lower_mark_eV": -5.3, "upper_mark_eV": -1.4}, "O 2p": {"electrons_per_atom": 4.9, "centre_eV": -2.16, "lower_mark_eV": -4.1, "upper_mark_eV": -0.8}}, "shares_within_0.3_eV_of_the_valence_band_top_percent": {"O 2p": 75, "Pb 6s": 19, "Pb 6p": 4, "Zr 4d": 1, "the rest": 1}, "shares_within_0.3_eV_of_the_conduction_band_bottom_percent": {"Pb 6p": 76, "O 2p": 6, "Zr 4d": 2, "Pb 6s": 1, "the rest": 15}, "shares_of_the_highest_filled_state_percent": {"O 2p": 77, "Pb 6s": 20, "Pb 6p": 2, "the rest": 1}, "shares_of_the_lowest_empty_state_percent": {"Pb 6p": 78, "O 2p": 4, "Zr 4d": 2, "the rest": 15}}, "structure": {"cell": {"a": 4.134, "c": 4.281}, "sites": [["Pb", "1a", 0, 0, 0], ["Zr", "1b", 0.5, 0.5, 0.4279], ["O", "1b", 0.5, 0.5, 0.8878], ["O", "2c", 0.5, 0, 0.3483]], "relaxed_in": "r²SCAN", "starting_structure": "a calculated one from the Open Quantum Materials Database"}, "ground_state": {"method": "r²SCAN", "program": "our DFT code", "energy_above_hull_meV_per_atom": 48, "magnetic_order": "none"}, "notes_on_the_results": {"notes": ["The remaining notes are on the crystal's structure and ground state.", "Another structure of this formula, a measured one (COD 2003071) in space group Pbam, lies 14 meV per atom below the crystal."]}, "run_times": {"this_property": ["Our DFT code, r²SCAN single point with density of states (5 atoms, 6×6×6 k-mesh, 2,548-point k-mesh for the density of states): 15 s on 4 vCPUs (AMD EPYC)."]}}